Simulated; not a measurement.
{"fragment": "C2H2", "formula": "C2H2", "face": "Ru(10-15)", "about": "Part of a network of reactions for the thermal atomic layer deposition of Ru on itself. The slab was cut from the crystal at rev-vdW-DF2's lattice (a = 2.711, c = 4.276 Å), and is 7.2 Å thick, with its lowest 50% of atoms held. It has narrow (0001) terraces, between steps of both close-packed sorts. In rev-vdW-DF2's tests of this slab with Cl, CO and an adatom, a finer k-mesh than the energies' moved an energy of adsorption by up to 0.01 eV (0.6%), a wider cell (where the site was the same) by 0.01 eV (0.6%), and more held layers by 0.13 eV (7.0%), where the percentages are of those energies' mean size.", "method": "Plane-wave PAW DFT. rev-vdW-DF2 made the structures and vibrations, from starts that learned potentials proposed, and r²SCAN+rVV10, optB88-vdW and RPBE are single points on those structures. optB88-vdW is close kin to rev-vdW-DF2, so their agreement shows little, and RPBE has no dispersion, so it binds large fragments too weakly. A star marks what is adsorbed. Each fragment is alone in its cell on a clean face, where a film that grows is crowded and rough. Energies are electronic, with no zero-point energy unless they say so. The slab is Ru80, with its lowest 40 atoms held, in a cell of 1.35 nm² by 22.5 Å, with a dipole correction. Its k-mesh is 2×2 shifted for structures and 3×3 for energies, which are extrapolated from a Gaussian smearing of 0.2 eV. Each energy had a search for lower electronic states. rev-vdW-DF2's also tested for a magnet, and the other methods have spin only where it found one. Free molecules and solids were relaxed in rev-vdW-DF2 too, in cells and meshes of their own, and each method has one cutoff for them and the slab. Atoms count as bonded within 1.22 times the sum of their covalent radii plus 0.1 Å, and hollows of different stacking aren't told apart. Wavenumbers are with the slab held still, so by the reduced mass the stretch of a bond to one of its atoms is too low, by up to about half where that atom is much the lighter.", "search": "The learned potential PET-MAD relaxed 40 starts, which were made by docking it at random sites. It then tried 16 changes to the lowest. Another learned potential relaxed 96 more starts. DFT relaxed 5 of the proposed structures.", "known_errors": ["Against 9 binding energies of H, O and small molecules on Ru, Rh and Ir, derived from measurements, the mean absolute error was 0.33 eV (29% of the mean size) in rev-vdW-DF2, 0.49 (43%) in r²SCAN+rVV10, 0.33 (29%) in optB88-vdW and 0.29 (25%) in RPBE. In rev-vdW-DF2, all of them were too strong. RPBE's error is mostly that of NH₃ and two alkanes, which it binds too weakly or not at all. In rev-vdW-DF2, 7 differences between them of over 0.2 eV (0.61 on average) were 25% off, and 100% had the right sign. So rev-vdW-DF2 missed our pass mark (0.2 eV and 25%, with differences under 50% off and 85% right in sign). Trends between faces are barely tested. No measured case had a halogen, a precursor or a large ligand, or was on Mo or a compound.", "A random 75 early fragments were searched again, about three times as hard and from another seed. In rev-vdW-DF2 that found a state over 0.1 eV lower (3% of a mean formation energy) in 6 of them, by at most 0.8 eV. The larger ones among them had had about 50 to 65 starts on PET-MAD, where later ones have 112."], "adsorption_energy_eV": {"reaction": "C2H2(g) → C2H2*", "rev-vdW-DF2": -3.33, "r²SCAN+rVV10": -3.65, "optB88-vdW": -3.09, "RPBE": -2.45, "range": "1.20 eV, 38% of their mean size (0.56 eV without RPBE)", "signs": "agree"}, "formation_energy_eV": {"reaction": "2 CH4(g) → C2H2* + 3 H2(g)", "rev-vdW-DF2": 1.18, "r²SCAN+rVV10": 1.26, "optB88-vdW": 1.34, "RPBE": 2.09, "range": "0.91 eV, 62% of their mean size (0.16 eV without RPBE)", "signs": "agree"}, "desorption": {"about": "Whole, by detailed balance with an ideal gas, assuming that every collision sticks with no barrier, on 15 sites a nm². It may react sooner. The adsorbate's atoms vibrate harmonically on a rigid slab, with imaginary modes and those under 50 cm⁻¹ raised to that, which understates the entropy of what is loosely bound.", "°C": [200, 300, 400], "rev-vdW-DF2_zero_point_change_on_adsorbing_eV": 0.0, "free_energy_of_adsorption_at_10_Pa_eV": {"rev-vdW-DF2": [-2.15, -1.9, -1.65], "r²SCAN+rVV10": [-2.47, -2.22, -1.97], "optB88-vdW": [-1.92, -1.66, -1.41], "RPBE": [-1.28, -1.02, -0.77]}, "log10_rate_constant_per_s": {"rev-vdW-DF2": [-18.7, -12.5, -8.2], "r²SCAN+rVV10": [-22.1, -15.3, -10.6], "optB88-vdW": [-16.2, -10.5, -6.4], "RPBE": [-9.4, -4.8, -1.6], "range": [12.7, 10.5, 9.0], "range_without_RPBE": [5.9, 4.8, 4.2]}}, "in_rev-vdW-DF2": {"bonded": "C to 2 Ru; C to 3 Ru; H to 1 Ru", "bonds_to_the_slab_Å": {"C1–Ru(s)": [2.1, 2.1], "C3–Ru(s)": [2.13, 2.13, 2.16], "H4–Ru(s)": [1.89]}, "own_bonds_Å": {"C1–H2": 1.1, "C1–C3": 1.43, "C3–H4": 1.19}, "bader_charge_e": -0.7, "bader_charges_e": {"C1": -0.32, "H2": 0.05, "C3": -0.43, "H4": 0.01}, "work_function_eV": {"clean": 4.87, "with_it": 4.71}, "d_band_centre_of_the_bonded_atoms_when_clean_eV": -1.45, "largest_move_of_a_slab_atom_Å": 0.06, "wavenumbers_cm-1": "261 289 310 422 490 574 687 1001 1101 1281 2118 2935", "poses_and_their_eV_above_it_on_the_structures_mesh": [["C to 2 Ru; C to 3 Ru; H to 1 Ru", 0.0], ["C to 2 Ru (×2)", 0.11], ["C to 2 Ru; C to 3 Ru", 0.22], ["C to 2 Ru (×2)", 0.25], ["C to 3 Ru (×2)", 0.28]], "structure_Å": "C1 0.00 0.00 0.86; H2 -0.02 0.00 1.96; C3 -1.22 -0.13 0.12; H4 -2.15 -0.23 0.86; Ru(s) 1.46 -1.17 -0.10; Ru(s) 1.17 1.46 -0.10; Ru(s) -0.82 -1.49 -1.47; Ru(s) -1.11 1.28 -1.47; Ru(s) -3.21 -0.35 -0.70"}, "run_times": ["a search for a fragment's poses with the learned potential PET-MAD (84 atoms): 162 s on 16 vCPUs (AMD EPYC).", "relaxations with a learned potential, and not DFT (84 atoms): 12 s on one shared H100.", "rev-vdW-DF2 relaxation of a slab, 6 runs (80 to 84 atoms): 45 to 259 s each on 16 vCPUs (AMD EPYC, Intel Xeon).", "rev-vdW-DF2 single point on a slab, with a search for lower electronic states, 3 runs (80 to 84 atoms): 29 to 407 s each on 16 vCPUs (AMD EPYC).", "r²SCAN+rVV10 single point on a slab, with a search for lower electronic states, 2 runs (80 to 84 atoms): 156 to 1,030 s each on 16 vCPUs (AMD EPYC, Intel Xeon).", "optB88-vdW single point on a slab, with a search for lower electronic states, 2 runs (80 to 84 atoms): 54 to 114 s each on 16 vCPUs (AMD EPYC, Intel Xeon).", "RPBE single point on a slab, with a search for lower electronic states, 2 runs (80 to 84 atoms): 37 to 89 s each on 16 vCPUs (AMD EPYC, Intel Xeon).", "rev-vdW-DF2 force constants of an adsorbate by finite differences in the DFT code (84 atoms): 889 s on 16 vCPUs (Intel Xeon)."]}